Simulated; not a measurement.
{"formula": "La3Ru2Ga7", "space_group": "Cmmm", "property": "plasma frequency and Fermi velocity", "method": {"name": "r²SCAN", "program": "The DFT code and BoltzTraP2 26.3.1", "known_error": "In our tests on 28 metals, its plasma frequencies missed the measured ones by 13% in the median and were mostly too high, most of all in the magnets Fe and FeSn, at 1.7 and 2.6 times the measured."}, "notes": ["BoltzTraP2 interpolated the bands from 930 irreducible k-points. The sums over the Fermi surface are at 300 K, without spin–orbit coupling. The plasma frequency is Drude's, unscreened. All electrons are taken to have one mean free path λ, which isn't calculated. Correlations that make electrons heavier are left out."], "structure": {"cell": {"a": 4.696, "b": 23.453, "c": 4.728}, "sites": [["La", "2a", 0, 0, 0], ["La", "4i", 0, 0.1857, 0], ["Ru", "4j", 0, 0.3982, 0.5], ["Ga", "2c", 0.5, 0, 0.5], ["Ga", "4i", 0, 0.4055, 0], ["Ga", "4j", 0, 0.0963, 0.5], ["Ga", "4j", 0, 0.2847, 0.5]], "relaxed_in": "r²SCAN", "starting_structure": "a calculated one from the Alexandria database"}, "values": {"plasma_frequency_eV": 2.29, "rms_fermi_velocity_1e5_m_per_s": 2.85, "resistivity_times_mean_free_path_1e-16_ohm_m2": 31.0, "lowest_plasma_frequency_eV": 2.15, "highest_plasma_frequency_eV": 2.55, "resistivity_times_mean_free_path_along_best_axis_1e-16_ohm_m2": 26.6, "resistivity_times_mean_free_path_along_worst_axis_1e-16_ohm_m2": 34.8}, "ground_state": {"method": "r²SCAN", "program": "dft", "energy_above_hull_meV_per_atom": 98, "magnetic_order": "none"}, "notes_on_the_results": {"notes": ["The plasma frequency is 2.55 eV along a, 2.16 along b and 2.15 along c, with a root mean square of 2.29. On their own k-mesh, these sums have 0.54 states per eV and atom at the Fermi level.", "The resistivity times λ is 26.6 × 10⁻¹⁶ Ω m² along a, 32.7 along c and 34.8 along b, with a harmonic mean of 31.0."]}, "run_times": {"this_property": ["r²SCAN single point with band energies, 7 runs (12 atoms, 243 k-points): from 11 s (bands at 152 k-points) to 51 s (bands at 320 k-points) on 16 vCPUs, summing to 4.2 min.", "BoltzTraP2, band interpolation and Boltzmann transport, 4 runs (12 atoms, 5 bands): from 3 s (68 irreducible k-points) to 6 s (930 irreducible k-points) on 4 vCPUs (AMD EPYC), summing to 15 s.", "Together these used 68 vCPU-minutes."]}}